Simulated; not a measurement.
{"series": "SiI3OCH(CH3)2*, on the clean faces of conductors", "what_changes": "the face", "about": "These values are gathered from the members' own records, and the series may have further members that aren't given here. A pair of members is compared in the methods that have both. The methods disagree on it if two put it in opposite orders, each by more than any stated margin, and it's otherwise too close to tell if one is within that margin. Signs are counted likewise. A percentage is null where the mean size is within the margin. Agreement between methods doesn't show that they're right.", "quantities": [{"quantity": "the energy of SiI3OCH(CH3)2(g) → SiI3OCH(CH3)2*, in eV", "methods_and_checks": ["Plane-wave PAW DFT. rev-vdW-DF2 made the structures and vibrations, from starts that learned potentials proposed, and r²SCAN+rVV10, optB88-vdW and RPBE are single points on those structures. optB88-vdW is close kin to rev-vdW-DF2, so their agreement shows little, and RPBE has no dispersion, so it binds large fragments too weakly. A star marks what is adsorbed. Each fragment is alone in its cell on a clean face, where a film that grows is crowded and rough. Energies are electronic, with no zero-point energy unless they say so. Against 9 binding energies of H, O and small molecules on Ru, Rh and Ir, derived from measurements, the mean absolute error was 0.33 eV (29% of the mean size) in rev-vdW-DF2, 0.49 (43%) in r²SCAN+rVV10, 0.33 (29%) in optB88-vdW and 0.29 (25%) in RPBE. In rev-vdW-DF2, all of them were too strong. RPBE's error is mostly that of NH₃ and two alkanes, which it binds too weakly or not at all. In rev-vdW-DF2, 7 differences between them of over 0.2 eV (0.61 on average) were 25% off, and 100% had the right sign. So rev-vdW-DF2 missed our pass mark (0.2 eV and 25%, with differences under 50% off and 85% right in sign). Trends between faces are barely tested. No measured case had a halogen, a precursor or a large ligand, or was on Mo or a compound."], "members": [{"member": "C49-TiSi₂(021)", "rev-vdW-DF2": -0.81, "r²SCAN+rVV10": -0.7, "optB88-vdW": -0.92, "RPBE": 0.45}, {"member": "C54-TiSi₂(111)", "rev-vdW-DF2": -0.84, "r²SCAN+rVV10": -0.8, "optB88-vdW": -0.96, "RPBE": 0.42}, {"member": "C54-TiSi₂(131)", "note": "In DFT 2 of its 3 starts didn't stay whole, and the lowest of those became SiI2OCH(CH3)2* + I*, so this minimum may be a high and short-lived one, whose energy is no guide to how strongly the face binds it.", "rev-vdW-DF2": -2.93, "r²SCAN+rVV10": -2.8, "optB88-vdW": -2.98, "RPBE": -0.89}, {"member": "Ti₅Si₃(0001)", "note": "It has no spin in r²SCAN+rVV10, which would make the slab a stronger magnet. Its energy includes rev-vdW-DF2's change with spin less the clean slab's, of -0.01 eV. It had the program's warning on its electronic state: unconfirmed state. ", "rev-vdW-DF2": -3.32, "r²SCAN+rVV10": -3.31, "optB88-vdW": -3.38, "RPBE": -1.29}], "agreement": {"margin": 0.05, "all methods but RPBE": {"on_each_member's_sign": {"agree": 4, "disagree": 0}, "on_each_pair's_order": {"agree": 5, "disagree": 0, "too_close_to_tell": 1}}, "all methods": {"on_each_member's_sign": {"agree": 2, "disagree": 2}, "on_each_pair's_order": {"agree": 5, "disagree": 0, "too_close_to_tell": 1}}, "r²SCAN+rVV10 against rev-vdW-DF2": {"on_each_member's_sign": {"agree": 4, "disagree": 0}, "on_each_pair's_order": {"agree": 5, "disagree": 0, "too_close_to_tell": 1}, "mean_difference": 0.0725, "mean_absolute_difference_as_percent_of_the_mean_size": 3.7, "mean_absolute_difference_in_changes_between_members_as_percent_of_their_mean_size": 4.5}, "optB88-vdW against rev-vdW-DF2": {"on_each_member's_sign": {"agree": 4, "disagree": 0}, "on_each_pair's_order": {"agree": 5, "disagree": 0, "too_close_to_tell": 1}, "mean_difference": -0.085, "mean_absolute_difference_as_percent_of_the_mean_size": 4.3, "mean_absolute_difference_in_changes_between_members_as_percent_of_their_mean_size": 2.7}, "RPBE against rev-vdW-DF2": {"on_each_member's_sign": {"agree": 2, "disagree": 2}, "on_each_pair's_order": {"agree": 5, "disagree": 0, "too_close_to_tell": 1}, "mean_difference": 1.65, "mean_absolute_difference_as_percent_of_the_mean_size": 83.4, "mean_absolute_difference_in_changes_between_members_as_percent_of_their_mean_size": 32.3}}}]}